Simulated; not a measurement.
{"formula": "HfTiIrCu", "space_group": "F-43m", "property": "Bader charges", "method": {"name": "r²SCAN, with Bader's analysis of the density", "program": "our DFT code", "known_error": "In our tests on over 100 crystals, our DFT code's and VASP's mean charges of an element differed by 0.01 e in the median, and by about 0.3 e at most, in perchlorates, where our DFT code's match a calculation with all the electrons."}, "notes": ["A Bader charge is not an oxidation state: in a salt it's usually smaller, and in an alloy it also counts how the atoms share the space.", "Our own script averages the atoms' charges, and gives any maximum of the density on a bond between two like atoms of a non-metal or metalloid to those atoms.", "Electrons between the atoms, as in an electride, count as an atom's unless the density has a maximum there.", "The values leave out spin–orbit coupling."], "caution": "The crystal's structure or ground state is in some doubt; see the notes after the results.", "values": {"mean_charges_e": {"Hf": 1.65, "Ti": 1.44, "Ir": -2.4, "Cu": -0.69}, "mean_basin_volumes_Å3": {"Hf": 12.9, "Ti": 10.2, "Ir": 25.5, "Cu": 15.2}}, "structure": {"cell": {"a": 6.341}, "sites": [["Hf", "4a", 0, 0, 0], ["Ti", "4b", 0.5, 0.5, 0.5], ["Ir", "4c", 0.25, 0.25, 0.25], ["Cu", "4d", 0.75, 0.75, 0.75]], "relaxed_in": "r²SCAN", "starting_structure": "a calculated one from the Alexandria database"}, "ground_state": {"method": "r²SCAN", "program": "our DFT code", "energy_above_hull_meV_per_atom": 94, "magnetic_order": "ferromagnetic", "kind_of_order_is_decided_in_this_method": false}, "notes_on_the_results": {"notes": ["The remaining notes are on the crystal's structure and ground state.", "The magnetic order is undecided, since the lowest states are too close to rank with confidence. DFT often gives a metal weak moments that the real one lacks, so this one's may not be real."]}, "run_times": {"this_property": ["Our DFT code, r²SCAN single point with Bader charges (4 atoms, 15×15×15 k-mesh, spin-polarised): 1.7 min on 4 vCPUs (Intel Xeon)."]}}